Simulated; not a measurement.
{"step": "HCl* → Cl* + H*", "covered_by": "O*, 18 in the cell, or 14.5 a nm²", "face": "tetragonal MoSi₂(112)", "about": "Part of a network of reactions for the thermal atomic layer deposition of MoSi2 on itself. The slab was cut from the crystal at rev-vdW-DF2's lattice (a = 3.215, c = 7.867 Å), and is 8.3 Å thick, with its lowest 57% of atoms held and Si outermost. In rev-vdW-DF2 it had the lowest surface energy of 19 endings of 9 low-index faces that aren't polar, each in its smallest cell, at chemical potentials midway between those of the film's equilibria with its two neighbouring solids. In rev-vdW-DF2's tests of this slab with Cl, CO and an adatom, a finer k-mesh than the energies' moved an energy of adsorption by up to 0.02 eV (1.8%), a wider cell (where the site was the same) by 0.03 eV (2.3%), and more held layers by 0.09 eV (7.4%), where the percentages are of those energies' mean size. Its outer atoms shift off their symmetric places, in patterns that lie within 0.02 eV a cell of one another. The film is taken to be this form of the crystal, though it may grow in another, or be amorphous.", "method": "Plane-wave PAW DFT in our DFT code. rev-vdW-DF2 made the structures and vibrations, from starts that learned potentials proposed, and r²SCAN+rVV10, optB88-vdW and RPBE are single points on those structures. optB88-vdW is close kin to rev-vdW-DF2, so their agreement shows little. RPBE has no dispersion, so it binds large fragments too weakly, to the slab and to each other. A star marks what is adsorbed. Energies are electronic, with no zero-point energy unless they say so. PET-MAD ran with D3 dispersion. The slab is Mo24Si60, with its lowest 48 atoms held, in a cell of 1.24 nm² by 25 Å, with a dipole correction. Its k-mesh is 2×2 shifted for structures and 3×3 for energies, which are extrapolated from a Gaussian smearing of 0.2 eV. Each energy had a search for lower electronic states. rev-vdW-DF2's also tested for a magnet, and the other methods have spin only where it found one. In a bond or a structure the slab's atoms are marked (s) and the layer's (l), and z is from the slab's highest atom under the layer alone. Atoms count as bonded within 1.22 times the sum of their covalent radii plus 0.1 Å, and hollows of different stacking aren't told apart. Wavenumbers are with the slab held still, so by the reduced mass the stretch of a bond to one of its atoms is too low, by up to about half where that atom is much the lighter. The layer is held still too, so the stretch of a heavy atom's bond to one of its light atoms can be several times too low. The layer's copies are spectators, and whatever the equation names is added to them. Every structure has that same count, which stay whole on the slab but are arranged anew, and its energy is taken against the layer alone, as its own search arranged it, which needn't be the lowest way. What is added can squeeze the spectators into the rest of a small cell, which can cost more than on a wide face at this coverage. Only a metal atom that is added, bare or in a complex, may bond to spectators, and not if one of its ligands is their like. Any other bond to one counts as another species, and so as another step. Whether such a layer would form, or last at a process's temperature, isn't tested here. Each reactant and product is at its lowest found, in a cell of its own with the whole layer.", "the_layer_alone_in_rev-vdW-DF2": {"copies_by_their_bonds": {"O to 2 Si": 11, "O to 1 Mo and 2 Si": 6, "O to 1 Mo and 1 Si": 1}, "it_rebuilds_the_face": "It moves atoms of the slab by up to about 1.6 Å."}, "search": "The learned potential PET-MAD began 18 scans and 40 guesses with the bonds half made, tried tops in 96 further arrangements of the spectators, and refined the lowest. DFT tried 2 of its lowest paths, and a lower one may exist. Moves between sites, of the spectators too, are taken to be faster than the step.", "known_errors": ["Against 15 barriers of small molecules on Ru, Rh, Ir and NiAl, derived from measurements (three are those of functionals that match molecular beams, one of them RPBE), the mean absolute error was 0.41 eV (46% of the mean size) in rev-vdW-DF2, 0.50 (55%) in r²SCAN+rVV10, 0.35 (39%) in optB88-vdW and 0.16 (18%) in RPBE. On average rev-vdW-DF2 put the 7 from the gas 0.56 eV (77%) too low, the 5 splittings on the surface 0.29 eV (31%) too low and the 3 recombinations 0.28 eV (22%) too high. In rev-vdW-DF2, 29 differences between them of over 0.2 eV (0.87 on average) were 58% off, and 86% had the right sign. So rev-vdW-DF2 missed our pass mark (0.2 eV and 25%, with differences under 50% off and 85% right in sign). RPBE met it. Trends between faces are barely tested. No measured case had a halogen, a precursor or a large ligand, or was on Mo or a silicide.", "That check is of clean faces. Among spectators only two values were checked, water's binding among O on Ru and CO's barrier to burning among O on Rh (with 0.44 of a layer, against the measured 0.5), and the mean absolute error was 0.18 eV (20% of the mean size) in rev-vdW-DF2, 0.33 (37%) in r²SCAN+rVV10, 0.18 (21%) in optB88-vdW and 0.27 (30%) in RPBE. These are too few for a pass.", "A lower arrangement may exist. A fragment that is no step's reactant has seldom had such a start.", "Of 161 random states and tops on covered faces, a search twice as long from another seed found one lower by over 0.1 eV for 29 (18%), by 1.12 eV at most, and only a higher one for 25. It found one for 1 of the 2 that had none.", "In 14 random cases with no spin in the narrower cells, VASP's r²SCAN+rVV10 gave the saddles' heights over their two ends within 0.008 eV of this program's on average (1.0% of their mean size), and 0.04 eV at worst."], "outcome": "The top is a saddle that was converged on DFT's forces, with a negative curvature along its mode. DFT relaxations from its two sides gave the structures before and after it. Those could stop at 0.05 eV/Å, so either may be a shelf and no true minimum.", "top_above_the_reactants_eV": {"covered": {"rev-vdW-DF2": 0.62, "r²SCAN+rVV10": 0.71, "optB88-vdW": 0.5, "RPBE": 0.91, "range": "0.41 eV, 60% of their mean size (0.21 eV without RPBE)"}, "clean": {"rev-vdW-DF2": 0.21, "r²SCAN+rVV10": 0.24, "optB88-vdW": 0.25, "RPBE": 0.28}}, "top_above_the_free_molecule_eV": {"covered": {"r²SCAN+rVV10": 0.38, "optB88-vdW": 0.16, "RPBE": 0.94, "signs": "agree"}, "clean": {"rev-vdW-DF2": -0.06, "r²SCAN+rVV10": -0.05, "optB88-vdW": -0.05, "RPBE": 0.29}}, "top_above_the_products_eV": {"covered": {"r²SCAN+rVV10": 2.26, "optB88-vdW": 2.06, "RPBE": 2.08}, "clean": {"rev-vdW-DF2": 1.96, "r²SCAN+rVV10": 2.19, "optB88-vdW": 2.05, "RPBE": 2.02}}, "reaction_energy_eV": {"covered": {"r²SCAN+rVV10": -1.56, "optB88-vdW": -1.56, "RPBE": -1.17, "signs": "agree"}, "clean": {"rev-vdW-DF2": -1.75, "r²SCAN+rVV10": -1.94, "optB88-vdW": -1.8, "RPBE": -1.74}}, "rise_of_the_top_from_the_clean_face_eV": {"r²SCAN+rVV10": 0.43, "optB88-vdW": 0.21, "RPBE": 0.65, "signs": "agree"}, "rates": {"about": "By transition-state theory, at kT/h over the highest in free energy of the top and the two sides, with no tunnelling, diffusion or count of equivalent paths. Where two fragments meet, a constant is per site, and is to be multiplied by both coverages. The adsorbate's atoms vibrate harmonically on a rigid slab, with imaginary modes and those under 50 cm⁻¹ raised to that, which understates the entropy of what is loosely bound. They leave out the layer's own vibrations and the entropy of its arrangements.", "°C": [200, 300, 400], "forward": {"rev-vdW-DF2_zero_point_change_to_the_top_eV": -0.08, "rev-vdW-DF2_prefactor_over_the_top_at_300_°C_per_s": "2.1e+11", "log10_rate_constant_per_s": {"rev-vdW-DF2": [5.6, 6.6, 7.3], "r²SCAN+rVV10": [4.7, 5.8, 6.6], "optB88-vdW": [6.9, 7.6, 8.2], "RPBE": [2.5, 4.0, 5.1], "range": [4.4, 3.6, 3.1], "range_without_RPBE": [2.2, 1.8, 1.6]}}, "backward": {"rev-vdW-DF2_zero_point_change_to_the_top_eV": -0.13, "rev-vdW-DF2_prefactor_over_the_top_at_300_°C_per_s": "1.1e+13", "log10_rate_constant_per_s": {"rev-vdW-DF2": [-6.7, -3.2, -0.7], "r²SCAN+rVV10": [-9.8, -5.7, -2.8], "optB88-vdW": [-7.6, -3.9, -1.3], "RPBE": [-7.8, -4.1, -1.5], "range": [3.1, 2.5, 2.1], "range_without_RPBE": [3.1, 2.5, 2.1]}}, "from_the_gas": {"about": "Of an ideal gas that is trapped at every collision, and then either leaves or takes this step, on 15 sites a nm². It assumes a free way to where the path begins, which may be a ready hole in the layer, so the real chance may be orders of magnitude lower.", "collisions_per_site_and_s_at_10_Pa": [13000.0, 12000.0, 11000.0], "log10_chance_per_collision_if_the_way_in_is_free": {"rev-vdW-DF2": [-5.8, -5.2, -4.8], "r²SCAN+rVV10": [-6.4, -5.7, -5.2], "optB88-vdW": [-4.0, -3.7, -3.5], "RPBE": [-12.3, -10.6, -9.3], "range": [8.3, 6.9, 5.8], "range_without_RPBE": [2.4, 2.0, 1.7]}}}, "in_rev-vdW-DF2": {"apart": {"HCl*": "it lies clear of the slab", "Cl*": "Cl to 1 Si", "H*": "H to 1 Mo and 1 Si"}, "along_the_path": {"before": {"eV_against_the_top_on_the_structures_mesh": -0.39, "parting_Cl1–H2_Å": 1.3, "bonded": "no bond to the slab"}, "top": {"eV_against_the_top_on_the_structures_mesh": 0.0, "parting_Cl1–H2_Å": 1.49, "bonded": "Cl to 1 Si"}, "after": {"eV_against_the_top_on_the_structures_mesh": -1.09, "parting_Cl1–H2_Å": 2.83, "bonded": "Cl to 1 Si; H to 1 Mo and 1 Si"}}, "at_the_top": {"bonds_to_the_slab_Å": {"Cl1–Si(s)": [2.41]}, "own_bonds_Å": {"Cl1–H2": 1.49}, "bader_charge_e": -0.23, "bader_charges_e": {"Cl1": -0.41, "H2": 0.18}, "work_function_eV": {"the_layer_alone": 6.2, "with_it": 5.77}, "wavenumbers_cm-1": "411i 94 148 375 697 846", "to_the_nearest_spectators_Å": ["Cl1–O(l) 2.94", "H2–O(l) 3.15", "Cl1–O(l) 3.20"], "structure_Å": "Cl1 0.00 0.00 1.46; H2 0.28 -0.98 0.37; Si(s) 0.81 1.17 -0.47; O(l) 2.22 1.54 0.31; O(l) -0.38 -3.96 -0.40; O(l) -2.95 0.50 0.33"}}, "notes_on_the_results": {"doubts": ["HCl*, with the layer, moves an atom of the slab by about 1.64 Å, so it doesn't simply lie on the face as that was cut.", "Cl*, with the layer, moves an atom of the slab by about 1.63 Å, so it doesn't simply lie on the face as that was cut.", "H*, with the layer, moves an atom of the slab by about 2.07 Å, so it doesn't simply lie on the face as that was cut.", "The top, with the layer, moves an atom of the slab by about 1.64 Å, so it doesn't simply lie on the face as that was cut."]}, "run_times": ["a search for a fragment's layers with the learned potential PET-MAD (105 atoms): 2,355 s on 16 vCPUs (AMD EPYC).", "anneals by molecular dynamics, and relaxations with a learned potential, and not DFT (102 atoms): 101 s on one shared H100.", "relaxations with a learned potential, and not DFT (102 atoms): 1 s on one shared H100.", "rev-vdW-DF2 relaxation of a slab in our DFT code, 4 runs (102 atoms): 59 to 147 s each on 16 vCPUs (AMD EPYC, Intel Xeon).", "rev-vdW-DF2 single point on a slab in our DFT code, with a search for lower electronic states, 3 runs (102 to 104 atoms): 22 to 546 s each on 16 vCPUs (AMD EPYC).", "a search for a fragment's poses with the learned potential PET-MAD (86 atoms): 168 s on 16 vCPUs (AMD EPYC).", "a search for a step's saddles with the learned potential PET-MAD, 2 runs (86 to 104 atoms): 1,138 to 2,736 s each on 16 vCPUs (AMD EPYC, Intel Xeon).", "a search for a fragment's poses among spectators with the learned potential PET-MAD (104 atoms): 547 s on 16 vCPUs (Intel Xeon).", "rev-vdW-DF2 search for a saddle and its ends in our DFT code, with the learned potential PET-MAD choosing the steps (104 atoms): 777 s on 16 vCPUs (AMD EPYC).", "r²SCAN+rVV10 single point on a slab in our DFT code, with a search for lower electronic states, 2 runs (102 to 104 atoms): 120 to 142 s each on 16 vCPUs (AMD EPYC).", "optB88-vdW single point on a slab in our DFT code, with a search for lower electronic states, 2 runs (102 to 104 atoms): 37 to 140 s each on 16 vCPUs (AMD EPYC, Intel Xeon).", "RPBE single point on a slab in our DFT code, with a search for lower electronic states, 2 runs (102 to 104 atoms): 32 to 40 s each on 16 vCPUs (AMD EPYC).", "rev-vdW-DF2 force constants of an adsorbate by finite differences in our DFT code (104 atoms): 193 s on 16 vCPUs (AMD EPYC)."]}